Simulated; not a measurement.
{"series": "HfO2 with 2n Al on cation sites and n anion vacancies, in a cell of 32 formula units, with the dopants filling adjacent cation planes in turn, normal to the polar phase's b axis, stress-free", "what_changes": "the number n", "about": "These values are gathered from the members' own records, and the series may have further members that aren't given here. A pair of members is compared in the methods that have both. The methods disagree on it if two put it in opposite orders, each by more than any stated margin, and it's otherwise too close to tell if one is within that margin. Signs are counted likewise. A percentage is null where the mean size is within the margin. Agreement between methods doesn't show that they're right.", "quantities": [{"quantity": "the monoclinic (P2₁/c) phase's energy over the polar phase's, in meV per formula unit", "methods_and_checks": ["DFT, from structures that the learned potential PET-MAD proposed. Each semilocal functional has its own relaxations, and any other method is a single point on those of r²SCAN+rVV10. The nearest checks against measurements follow, for r²SCAN+rVV10. The tetragonal phase's energy over the monoclinic's at 0 K, against the heats of that change in hot HfO2 and ZrO2: 28% too high on 2 values (mark 30%); the change is 98% off. This missed our marks. Whether the dopants with which one lab found a high remanent polarisation (Y, La, Sr, Ba, Nd, Sm and Er) favour polar over monoclinic HfO2, at 6.25%, more than those with a low one (Al, Ga, In, Mg, Co and Ni): 42 of 42 pairs go the right way. This met our marks. The order within either group wasn't tested. Which way HfO2's phases move with more Y, Sr, Ba, Mg or Ce, against experiment: 5 of 6 go the right way. This met our marks. The wrong one is Mg's."], "members": [{"member": "n = 0 (Hf32O64)", "r²SCAN+rVV10": -44.2, "r²SCAN": -61.7, "PBEsol": -60.8, "LDA": -49.6, "HSE06": -69.3, "RPA@r²SCAN": -45.1}, {"member": "n = 1 (Hf30Al2O63)", "r²SCAN+rVV10": -43.6, "r²SCAN": -58.7, "PBEsol": -57.7, "LDA": -48.1, "HSE06": -66.6}, {"member": "n = 2 (Hf28Al4O62)", "r²SCAN": -60.2, "PBEsol": -57.0, "LDA": -45.2, "HSE06": -71.8}]}, {"quantity": "the tetragonal (P4₂/nmc) phase's energy over the polar phase's, in meV per formula unit", "methods_and_checks": ["DFT, from structures that the learned potential PET-MAD proposed. Each semilocal functional has its own relaxations, and any other method is a single point on those of r²SCAN+rVV10. The nearest checks against measurements follow, for r²SCAN+rVV10. The tetragonal phase's energy over the monoclinic's at 0 K, against the heats of that change in hot HfO2 and ZrO2: 28% too high on 2 values (mark 30%); the change is 98% off. This missed our marks. Whether the dopants with which one lab found a high remanent polarisation (Y, La, Sr, Ba, Nd, Sm and Er) favour polar over monoclinic HfO2, at 6.25%, more than those with a low one (Al, Ga, In, Mg, Co and Ni): 42 of 42 pairs go the right way. This met our marks. The order within either group wasn't tested. Which way HfO2's phases move with more Y, Sr, Ba, Mg or Ce, against experiment: 5 of 6 go the right way. This met our marks. The wrong one is Mg's."], "members": [{"member": "n = 0 (Hf32O64)", "r²SCAN+rVV10": 81.3, "r²SCAN": 82.7, "PBEsol": 75.3, "LDA": 68.3, "HSE06": 77.2, "RPA@r²SCAN": 74.4}, {"member": "n = 1 (Hf30Al2O63)", "r²SCAN+rVV10": 15.8, "r²SCAN": 18.4, "PBEsol": 17.8, "LDA": 9.5, "HSE06": 15.4}, {"member": "n = 2 (Hf28Al4O62)", "r²SCAN": -2.0, "PBEsol": -5.7, "LDA": -16.1, "HSE06": -6.9}]}, {"quantity": "the polar phase's gap, in eV", "methods_and_checks": ["DFT, from structures that the learned potential PET-MAD proposed. Each semilocal functional has its own relaxations, and any other method is a single point on those of r²SCAN+rVV10. The gap counts a defect's level. The nearest checks against measurements follow. The HSE06 gap, against a film of Hf0.5Zr0.5O2: 6% too high on 1 value (mark 10%). This met our marks."], "members": [{"member": "n = 0 (Hf32O64)", "r²SCAN+rVV10": 4.98, "r²SCAN": 4.98, "PBEsol": 4.38, "LDA": 4.37, "HSE06": 6.14, "G₀W₀@r²SCAN": 6.47}, {"member": "n = 1 (Hf30Al2O63)", "r²SCAN+rVV10": 4.28, "r²SCAN": 4.39, "PBEsol": 3.86, "LDA": 3.78, "HSE06": 5.47}, {"member": "n = 2 (Hf28Al4O62)", "r²SCAN+rVV10": 4.45, "r²SCAN": 4.55, "PBEsol": 3.99, "LDA": 3.95, "HSE06": 5.63}], "agreement": {"margin": 0.03, "all methods": {"on_each_member's_sign": {"agree": 3, "disagree": 0}, "on_each_pair's_order": {"agree": 3, "disagree": 0}}, "r²SCAN against r²SCAN+rVV10": {"on_each_member's_sign": {"agree": 3, "disagree": 0}, "on_each_pair's_order": {"agree": 3, "disagree": 0}, "mean_difference": 0.07, "mean_absolute_difference_as_percent_of_the_mean_size": 1.5, "mean_absolute_difference_in_changes_between_members_as_percent_of_their_mean_size": 15.7}, "PBEsol against r²SCAN+rVV10": {"on_each_member's_sign": {"agree": 3, "disagree": 0}, "on_each_pair's_order": {"agree": 3, "disagree": 0}, "mean_difference": -0.493, "mean_absolute_difference_as_percent_of_the_mean_size": 10.8, "mean_absolute_difference_in_changes_between_members_as_percent_of_their_mean_size": 25.7}, "LDA against r²SCAN+rVV10": {"on_each_member's_sign": {"agree": 3, "disagree": 0}, "on_each_pair's_order": {"agree": 3, "disagree": 0}, "mean_difference": -0.537, "mean_absolute_difference_as_percent_of_the_mean_size": 11.7, "mean_absolute_difference_in_changes_between_members_as_percent_of_their_mean_size": 15.7}, "HSE06 against r²SCAN+rVV10": {"on_each_member's_sign": {"agree": 3, "disagree": 0}, "on_each_pair's_order": {"agree": 3, "disagree": 0}, "mean_difference": 1.18, "mean_absolute_difference_as_percent_of_the_mean_size": 25.7, "mean_absolute_difference_in_changes_between_members_as_percent_of_their_mean_size": 4.3}}}, {"quantity": "the barrier to uniform reversal by the tetragonal structure, in meV per formula unit", "methods_and_checks": ["DFT, from structures that the learned potential PET-MAD proposed. Each semilocal functional has its own relaxations, and any other method is a single point on those of r²SCAN+rVV10. A barrier is its top over the starting state, so it leaves out the larger climb from any lower structure on the way. Barriers have no measured values. The nearest checks against measurements follow, for r²SCAN+rVV10. The steepest slope of a uniform reversal's energy against its polarisation, on the route where it's least, against the coercive fields along c of (111) HfO2 films with Ce, Y or Zr: 7.7 times as large on 5 values (mark 50%). This missed our marks. Films switch by nuclei and moving walls."], "members": [{"member": "n = 0 (Hf32O64)", "r²SCAN+rVV10": 85.6, "r²SCAN": 84.6, "PBEsol": 79.8, "LDA": 78.9, "HSE06": 80.2, "RPA@r²SCAN": 83.9}, {"member": "n = 1 (Hf30Al2O63)", "r²SCAN+rVV10": 32.3, "r²SCAN": 31.9, "PBEsol": 32.7, "LDA": 33.1, "HSE06": 29.3}, {"member": "n = 2 (Hf28Al4O62)", "r²SCAN+rVV10": 77.3, "r²SCAN": 72.1, "PBEsol": 71.6, "LDA": 75.5, "HSE06": 68.9}], "agreement": {"margin": 2.0, "all methods": {"on_each_member's_sign": {"agree": 3, "disagree": 0}, "on_each_pair's_order": {"agree": 3, "disagree": 0}}, "r²SCAN against r²SCAN+rVV10": {"on_each_member's_sign": {"agree": 3, "disagree": 0}, "on_each_pair's_order": {"agree": 3, "disagree": 0}, "mean_difference": -2.2, "mean_absolute_difference_as_percent_of_the_mean_size": 3.4, "mean_absolute_difference_in_changes_between_members_as_percent_of_their_mean_size": 9.0}, "PBEsol against r²SCAN+rVV10": {"on_each_member's_sign": {"agree": 3, "disagree": 0}, "on_each_pair's_order": {"agree": 3, "disagree": 0}, "mean_difference": -3.7, "mean_absolute_difference_as_percent_of_the_mean_size": 6.1, "mean_absolute_difference_in_changes_between_members_as_percent_of_their_mean_size": 11.6}, "LDA against r²SCAN+rVV10": {"on_each_member's_sign": {"agree": 3, "disagree": 0}, "on_each_pair's_order": {"agree": 3, "disagree": 0}, "mean_difference": -2.57, "mean_absolute_difference_as_percent_of_the_mean_size": 4.8, "mean_absolute_difference_in_changes_between_members_as_percent_of_their_mean_size": 14.1}, "HSE06 against r²SCAN+rVV10": {"on_each_member's_sign": {"agree": 3, "disagree": 0}, "on_each_pair's_order": {"agree": 3, "disagree": 0}, "mean_difference": -5.6, "mean_absolute_difference_as_percent_of_the_mean_size": 8.6, "mean_absolute_difference_in_changes_between_members_as_percent_of_their_mean_size": 10.1}}}, {"quantity": "the barrier to uniform reversal across the cation planes, in meV per formula unit", "methods_and_checks": ["DFT, from structures that the learned potential PET-MAD proposed. Each semilocal functional has its own relaxations, and any other method is a single point on those of r²SCAN+rVV10. A barrier is its top over the starting state, so it leaves out the larger climb from any lower structure on the way. Barriers have no measured values. The nearest checks against measurements follow, for r²SCAN+rVV10. The steepest slope of a uniform reversal's energy against its polarisation, on the route where it's least, against the coercive fields along c of (111) HfO2 films with Ce, Y or Zr: 7.7 times as large on 5 values (mark 50%). This missed our marks. Films switch by nuclei and moving walls."], "members": [{"member": "n = 0 (Hf32O64)", "r²SCAN+rVV10": 167.7, "r²SCAN": 182.0, "PBEsol": 170.5, "LDA": 166.2, "HSE06": 200.1, "RPA@r²SCAN": 180.2}, {"member": "n = 1 (Hf30Al2O63)", "r²SCAN+rVV10": 175.1, "r²SCAN": 187.4, "PBEsol": 174.1, "LDA": 170.6, "HSE06": 202.6}, {"member": "n = 2 (Hf28Al4O62)", "note": "Its own record lists a doubt. On the route across the cation planes, in r²SCAN, an atom ends on another site than its own, as when it fills a vacancy. That hop is part of the route's energies and of the charge that it moves.", "r²SCAN+rVV10": 183.0, "r²SCAN": 201.4, "PBEsol": 178.9, "LDA": 172.6, "HSE06": 210.2}], "agreement": {"margin": 2.0, "all methods": {"on_each_member's_sign": {"agree": 3, "disagree": 0}, "on_each_pair's_order": {"agree": 2, "disagree": 0, "too_close_to_tell": 1}}, "r²SCAN against r²SCAN+rVV10": {"on_each_member's_sign": {"agree": 3, "disagree": 0}, "on_each_pair's_order": {"agree": 3, "disagree": 0}, "mean_difference": 15.0, "mean_absolute_difference_as_percent_of_the_mean_size": 8.6, "mean_absolute_difference_in_changes_between_members_as_percent_of_their_mean_size": 39.9}, "PBEsol against r²SCAN+rVV10": {"on_each_member's_sign": {"agree": 3, "disagree": 0}, "on_each_pair's_order": {"agree": 3, "disagree": 0}, "mean_difference": -0.767, "mean_absolute_difference_as_percent_of_the_mean_size": 1.5, "mean_absolute_difference_in_changes_between_members_as_percent_of_their_mean_size": 45.1}, "LDA against r²SCAN+rVV10": {"on_each_member's_sign": {"agree": 3, "disagree": 0}, "on_each_pair's_order": {"agree": 2, "disagree": 0, "too_close_to_tell": 1}, "mean_difference": -5.47, "mean_absolute_difference_as_percent_of_the_mean_size": 3.1, "mean_absolute_difference_in_changes_between_members_as_percent_of_their_mean_size": 58.2}, "HSE06 against r²SCAN+rVV10": {"on_each_member's_sign": {"agree": 3, "disagree": 0}, "on_each_pair's_order": {"agree": 3, "disagree": 0}, "mean_difference": 29.0, "mean_absolute_difference_as_percent_of_the_mean_size": 16.6, "mean_absolute_difference_in_changes_between_members_as_percent_of_their_mean_size": 34.0}}}, {"quantity": "the barrier on the lowest free path found, in meV per formula unit", "methods_and_checks": ["DFT, from structures that the learned potential PET-MAD proposed. Each semilocal functional has its own relaxations, and any other method is a single point on those of r²SCAN+rVV10. A barrier is its top over the starting state, so it leaves out the larger climb from any lower structure on the way. On a free path the rows of atoms needn't reverse in step, so its barrier depends on the cell's size. The main method is r²SCAN+rVV10. The other methods have only the saddle that is highest in the main one. Barriers have no measured values. The nearest checks against measurements follow, for r²SCAN+rVV10. The steepest slope of a uniform reversal's energy against its polarisation, on the route where it's least, against the coercive fields along c of (111) HfO2 films with Ce, Y or Zr: 7.7 times as large on 5 values (mark 50%). This missed our marks. Films switch by nuclei and moving walls."], "members": [{"member": "n = 0 (Hf32O64)", "r²SCAN+rVV10": 60.9, "r²SCAN": 65.4, "PBEsol": 60.0, "LDA": 59.7}, {"member": "n = 1 (Hf30Al2O63)", "r²SCAN+rVV10": 22.0, "r²SCAN": 21.9, "PBEsol": 22.7, "LDA": 20.2, "HSE06": 18.3}, {"member": "n = 2 (Hf28Al4O62)", "note": "The free path began as the route with the layers changing roles. Its own record lists a doubt. On the route with the layers changing roles, in r²SCAN+rVV10, r²SCAN, PBEsol and LDA, an atom ends on another site than its own, as when it fills a vacancy. That hop is part of the route's energies and of the charge that it moves.", "r²SCAN": 20.8, "PBEsol": 22.0, "LDA": 22.7, "HSE06": 19.0}]}, {"quantity": "the polarisation that reverses by the tetragonal structure, in μC/cm²", "methods_and_checks": ["DFT, from structures that the learned potential PET-MAD proposed. Each semilocal functional has its own relaxations, and any other method is a single point on those of r²SCAN+rVV10. The nearest checks against measurements follow, for r²SCAN+rVV10. The polarisation by the tetragonal route, against spontaneous ones inferred from Y-doped HfO2 films: 12% off on 3 values (mark 20%). This met our marks. That polarisation, against √3 times the remanent one of (111) HfO2 films with Ce, Y or Zr: 2.1 times as large on 5 values (mark 20%); the changes are 46% off; 2 of 2 go the right way. This missed our marks. A remanent value counts only the part of a film that is polar and switches."], "members": [{"member": "n = 0 (Hf32O64)", "r²SCAN+rVV10": 53.9, "r²SCAN": 52.2, "PBEsol": 54.4, "LDA": 56.9}, {"member": "n = 1 (Hf30Al2O63)", "r²SCAN+rVV10": 45.7, "r²SCAN": 43.2, "PBEsol": 46.4, "LDA": 49.2}, {"member": "n = 2 (Hf28Al4O62)", "r²SCAN+rVV10": 42.1, "r²SCAN": 40.0, "PBEsol": 42.5, "LDA": 45.1}], "agreement": {"margin": 0.3, "all methods": {"on_each_member's_sign": {"agree": 3, "disagree": 0}, "on_each_pair's_order": {"agree": 3, "disagree": 0}}, "r²SCAN against r²SCAN+rVV10": {"on_each_member's_sign": {"agree": 3, "disagree": 0}, "on_each_pair's_order": {"agree": 3, "disagree": 0}, "mean_difference": -2.1, "mean_absolute_difference_as_percent_of_the_mean_size": 4.4, "mean_absolute_difference_in_changes_between_members_as_percent_of_their_mean_size": 6.8}, "PBEsol against r²SCAN+rVV10": {"on_each_member's_sign": {"agree": 3, "disagree": 0}, "on_each_pair's_order": {"agree": 3, "disagree": 0}, "mean_difference": 0.533, "mean_absolute_difference_as_percent_of_the_mean_size": 1.1, "mean_absolute_difference_in_changes_between_members_as_percent_of_their_mean_size": 2.5}, "LDA against r²SCAN+rVV10": {"on_each_member's_sign": {"agree": 3, "disagree": 0}, "on_each_pair's_order": {"agree": 3, "disagree": 0}, "mean_difference": 3.17, "mean_absolute_difference_as_percent_of_the_mean_size": 6.7, "mean_absolute_difference_in_changes_between_members_as_percent_of_their_mean_size": 4.2}}}, {"quantity": "the polarisation that reverses across the cation planes, in μC/cm²", "methods_and_checks": ["DFT, from structures that the learned potential PET-MAD proposed. Each semilocal functional has its own relaxations, and any other method is a single point on those of r²SCAN+rVV10. The nearest checks against measurements follow, for r²SCAN+rVV10. The polarisation by the tetragonal route, against spontaneous ones inferred from Y-doped HfO2 films: 12% off on 3 values (mark 20%). This met our marks. That polarisation, against √3 times the remanent one of (111) HfO2 films with Ce, Y or Zr: 2.1 times as large on 5 values (mark 20%); the changes are 46% off; 2 of 2 go the right way. This missed our marks. A remanent value counts only the part of a film that is polar and switches."], "members": [{"member": "n = 0 (Hf32O64)", "r²SCAN+rVV10": 68.2, "r²SCAN": 69.3, "PBEsol": 67.7, "LDA": 67.4}, {"member": "n = 1 (Hf30Al2O63)", "r²SCAN+rVV10": 74.4, "r²SCAN": 76.1, "PBEsol": 73.8, "LDA": 73.0}, {"member": "n = 2 (Hf28Al4O62)", "note": "Its own record lists a doubt. On the route across the cation planes, in r²SCAN, an atom ends on another site than its own, as when it fills a vacancy. That hop is part of the route's energies and of the charge that it moves.", "r²SCAN+rVV10": 74.9, "r²SCAN": 74.8, "PBEsol": 74.5, "LDA": 74.2}], "agreement": {"margin": 0.3, "all methods": {"on_each_member's_sign": {"agree": 3, "disagree": 0}, "on_each_pair's_order": {"agree": 2, "disagree": 1}}, "r²SCAN against r²SCAN+rVV10": {"on_each_member's_sign": {"agree": 3, "disagree": 0}, "on_each_pair's_order": {"agree": 2, "disagree": 1}, "mean_difference": 0.9, "mean_absolute_difference_as_percent_of_the_mean_size": 1.3, "mean_absolute_difference_in_changes_between_members_as_percent_of_their_mean_size": 26.9}, "PBEsol against r²SCAN+rVV10": {"on_each_member's_sign": {"agree": 3, "disagree": 0}, "on_each_pair's_order": {"agree": 3, "disagree": 0}, "mean_difference": -0.5, "mean_absolute_difference_as_percent_of_the_mean_size": 0.7, "mean_absolute_difference_in_changes_between_members_as_percent_of_their_mean_size": 3.0}, "LDA against r²SCAN+rVV10": {"on_each_member's_sign": {"agree": 3, "disagree": 0}, "on_each_pair's_order": {"agree": 3, "disagree": 0}, "mean_difference": -0.967, "mean_absolute_difference_as_percent_of_the_mean_size": 1.3, "mean_absolute_difference_in_changes_between_members_as_percent_of_their_mean_size": 10.4}}}]}